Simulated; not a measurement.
{"formula": "C13H12CuN2O8", "space_group": "P-1", "property": "orbital make-up of the electronic states", "method": {"name": "r²SCAN+rVV10, with Löwdin's projections of the states", "program": "our DFT code", "known_error": "In our tests on 61 crystals, our DFT code and VASP agreed within 0.05 eV on a centre and 1 point on a share nine times in ten, but another choice of orbitals often changes a share by 10 to 60% of itself, and typically moves a centre by 0.1 eV, or by 0.3 for an early metal's d and 0.7 for a metal's p."}, "notes": ["Our DFT code projects the states on free atoms' orbitals, made orthogonal by Löwdin's method, and our own script averages over energy, so counts and shares are approximate.", "A shell's centre is the mean energy of the middle 80% of its filled states, over all its element's atoms, and its marks are the means around their 10% and 90% points. Its count includes its share of the bonds, so a formally empty shell has one too.", "What a shell has below the lowest energy that is counted, as in the 2s bands of N, O and F, is left out, so its count can be short.", "Energies are from the valence-band top, and states are counted down to −12 eV. A shell may have gaps between its marks, so its centre is a mean and needn't be a level. Weight in a distant band can pull a mark far out, and the centre too.", "The shares of the highest filled and the lowest empty state are means over any states that are degenerate with them. Those within 0.3 eV can differ, since a flatter band nearby can outweigh that state.", "The rest of the states lies in shells that aren't named, such as most elements' outer s, or in no orbital, as between the atoms. Most metals' empty p shells aren't projected on, so their neighbours' counts and shares take in part of that weight.", "The remaining notes are on the crystal's structure and ground state.", "r²SCAN binds monovalent Cu in oxides too weakly against divalent Cu and the metal, by about 0.1 eV for each Cu atom in our test against measurement. So it makes Cu₂O unstable against CuO and Cu, though the real one is stable.", "Without a U, the gap in r²SCAN+rVV10 of a compound with moments on an open d shell can be several times too narrow.", "r²SCAN+rVV10 can choose the wrong magnetic order, or give one to a crystal that really has none."], "caution": "The crystal's structure or ground state is in some doubt; see the notes after the results.", "values": {"filled_shells": {"N 2p": {"electrons_per_atom": 3.4, "centre_eV": -5.1, "lower_mark_eV": -8.9, "upper_mark_eV": -2.0}, "H 1s": {"electrons_per_atom": 0.5, "centre_eV": -6.41, "lower_mark_eV": -9.7, "upper_mark_eV": -3.7}, "Cu 3d": {"electrons_per_atom": 9.2, "centre_eV": -2.03, "lower_mark_eV": -4.4, "upper_mark_eV": -0.5}, "C 2p": {"electrons_per_atom": 2.5, "centre_eV": -5.47, "lower_mark_eV": -9.9, "upper_mark_eV": -1.8}, "O 2p": {"electrons_per_atom": 4.8, "centre_eV": -3.83, "lower_mark_eV": -7.8, "upper_mark_eV": -1.3}}, "shares_within_0.3_eV_of_the_valence_band_top_percent": {"Cu 3d": 46, "O 2p": 33, "N 2p": 10, "C 2p": 4, "H 1s": 1, "the rest": 7}, "shares_within_0.3_eV_of_the_conduction_band_bottom_percent": {"Cu 3d": 57, "O 2p": 20, "N 2p": 11, "C 2p": 5, "H 1s": 1, "the rest": 8}, "shares_of_the_highest_filled_state_percent": {"O 2p": 39, "Cu 3d": 30, "N 2p": 17, "C 2p": 5, "H 1s": 1, "the rest": 8}, "shares_of_the_lowest_empty_state_percent": {"Cu 3d": 56, "O 2p": 19, "N 2p": 11, "C 2p": 5, "H 1s": 1, "the rest": 8}}, "structure": {"cell": {"a": 7.018, "b": 9.371, "c": 11.099, "alpha": 106.9, "beta": 91.2, "gamma": 103.48}, "sites": [["N", "2i", 0.1736, 0.1879, 0.485], ["N", "2i", 0.2954, 0.2794, 0.8374], ["H", "2i", 0.0315, 0.6648, 0.712], ["H", "2i", 0.009, 0.0954, 0.1316], ["H", "2i", 0.077, 0.3859, 0.516], ["H", "2i", 0.1468, 0.7632, 0.0104], ["H", "2i", 0.2445, 0.5393, 0.105], ["H", "2i", 0.2624, 0.9848, 0.4385], ["H", "2i", 0.3447, 0.5904, 0.6438], ["H", "2i", 0.3309, 0.6974, 0.3388], ["H", "2i", 0.3689, 0.3576, 0.1924], ["H", "2i", 0.4201, 0.7673, 0.671], ["H", "2i", 0.4048, 0.6491, 0.4529], ["H", "2i", 0.4374, 0.1204, 0.0454], ["Cu", "2i", 0.2772, 0.2467, 0.6608], ["C", "2i", 0.0323, 0.2552, 0.3181], ["C", "2i", 0.0551, 0.1219, 0.2311], ["C", "2i", 0.0924, 0.284, 0.4439], ["C", "2i", 0.136, 0.021, 0.2738], ["C", "2i", 0.1619, 0.875, 0.1867], ["C", "2i", 0.1936, 0.501, 0.839], ["C", "2i", 0.1948, 0.0584, 0.4018], ["C", "2i", 0.2545, 0.4051, 0.913], ["C", "2i", 0.2763, 0.4363, 0.0432], ["C", "2i", 0.345, 0.3333, 0.0908], ["C", "2i", 0.3557, 0.1771, 0.88], ["C", "2i", 0.3816, 0.0426, 0.7729], ["C", "2i", 0.3845, 0.2012, 0.0092], ["O", "2i", 0.13, 0.864, 0.0666], ["O", "2i", 0.148, 0.6221, 0.8917], ["O", "2i", 0.196, 0.4476, 0.7187], ["O", "2i", 0.2059, 0.7744, 0.223], ["O", "2i", 0.3435, 0.05, 0.6617], ["O", "2i", 0.4205, 0.6677, 0.6095], ["O", "2i", 0.4335, 0.9355, 0.7967], ["O", "2i", 0.4174, 0.6412, 0.3627]], "relaxed_in": "r²SCAN+rVV10", "starting_structure": "a measured one from the Crystallography Open Database"}, "ground_state": {"method": "r²SCAN+rVV10", "program": "our DFT code", "energy_above_hull_meV_per_atom": 181, "magnetic_order": "antiferromagnetic", "kind_of_order_is_decided_in_this_method": false}, "notes_on_the_results": {"notes": ["The remaining notes are on the crystal's structure and ground state.", "Its volume ends 7% smaller than in the measured structure from which it began. The calculation leaves out thermal and zero-point expansion.", "The magnetic order is undecided, since the lowest states are too close to rank with confidence.", "The gap depends on the order: in r²SCAN+rVV10 and on the same k-points, another state, with a net moment of 1.0 μB per formula unit, has a gap that is 0.06 eV narrower."]}, "run_times": {"this_property": ["Our DFT code, r²SCAN+rVV10 single point with density of states (72 atoms, 36 k-points, 336-point k-mesh for the density of states, spin-polarised): 27 min on 16 vCPUs (Intel Xeon)."]}}